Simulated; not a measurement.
{"material": "ZrC on c-BN(110)", "family": "contacts to nitride semiconductors", "design": {"semiconductor": "c-BN", "face": "(110)", "contact": "ZrC"}, "name": "ZrC on c-BN(110)", "semiconductor": "c-BN", "semiconductor_face": "(110)", "contact": "ZrC", "contact_structure": "rock salt", "contact_space_group": "Fm-3m", "spin": "none, so any magnetic order is left out", "terminating_element": null, "segregated_element": null, "method": "Periodic cells of alternating semiconductor and contact, each with two interfaces and its own orientation of the contact, which takes the strain. The learned potential PET-MAD chose each cell's endings and arrangement. Our DFT code then relaxed all but the semiconductor's middle in r²SCAN (PAW, 480 eV). A barrier joins r²SCAN's Fermi level to the bulk's HSE06 band edges through the electrostatic potential in that middle, with spin–orbit coupling in the valence edge. It and the interface energy are means of the cell's two interfaces. The interface energy is against the bulk semiconductor and the strained contact, whose strain energy is the learned potential's, at the chemical potentials given, which are in the middle of any range that is left free, and against the pure element for any added atoms. That with no reservoir has each cell at the potentials that favour it least, of those that the two crystals allow. A relaxation has settled once its forces are under 0.12 eV/Å and the next step promises under 0.03 eV, or once they are under 0.35 eV/Å and two steps have gained under 0.03 eV.", "check_against_measurements": {"summary": "This method failed its comparison with measurements on such contacts. Against published electron barriers of 13 contacts on GaN and AlN, it was 1.16 eV off (root mean square), though studies of n-type and p-type layers differ by more than that among themselves. Within one study, the difference between two contacts was 1.00 eV off, which is worse than the 0.42 eV of predicting none. AlGaN₂, BN, most compounds and interface energies are unchecked. That comparison came before the search was made to favour stoichiometric faces, and a rerun of most of its cases was still worse than predicting none. The calculated gaps of GaN and AlN are 3.15 and 5.61 eV, against a measured 3.43 (Liu et al., MRS Proceedings) and 6.02 (Physical Review B 82, 075208, 2010). So these values are this method's, and aren't known to be a real contact's.", "properties": {}}, "notes": ["with one cell, the barrier is that of the arrangement found, and another search could give a different one", "every interface is clean and at 0 K; the search lets the outer 3 to 4 Å of each crystal mix, which for a reactive metal can take up most or all of the contact, as that may be only 11 Å thick", "the search is short and can miss the lowest arrangement, and the barriers have no image lowering or band bending", "the k-mesh is shifted to leave out the zone's centre, so states at a band's very edge aren't sampled; a negative barrier means that the Fermi level lies in the band, and its size is rough", "VASP supplied the band edges' small steps from the k-mesh to the true extrema, and the spin–orbit shift", "in choosing the cells, any more or less N than a stoichiometric face has was priced at whichever end of the semiconductor's range of chemical potentials favours it least"], "electron_barrier_eV": 3.13, "hole_barrier_eV": 2.65, "hse06_band_gap_eV": 5.78, "interface_energy_J_per_m2": 3.71, "interface_energy_with_no_reservoir_J_per_m2": 4.67, "values_are": "means over the cells", "cells_without_a_result": 0, "barrier_standard_error_eV": 0.27, "barrier_standard_error_is": "from the 0.27 eV by which such a contact's cells usually scatter", "chemical_potentials_against_the_elements_eV": {"B": -1.32, "N": -1.32, "Zr": -1.07, "C": -1.07}, "cells": [{"contact_face": "(100)", "contact_strains_percent": [2.9, -3.0], "area_angstrom2": 55.4, "formula": "C25B90N91Zr30", "electron_barrier_eV": 3.13, "hole_barrier_eV": 2.65, "interface_energy_J_per_m2": 3.71, "k_mesh": [4, 4, 1], "largest_force_eV_per_angstrom": 0.316, "relaxation_settled": true, "thickest_mixed_layer_angstrom": 0.4, "contact_atoms": 55, "contact_atoms_over_3.6_angstrom_from_the_semiconductors": 35, "structure_from_the_learned_potential": {"lattice_angstrom": [[0.0, 7.227, 0.0], [-7.665, 0.0, 0.0], [-0.85, 1.311, 34.004]], "species": ["Zr", "Zr", "Zr", "C", "C", "C", "Zr", "Zr", "C", "C", "C", "Zr", "C", "Zr", "Zr", "Zr", "Zr", "C", "B", "N", "B", "N", "N", "N", "N", "N", "B", "B", "B", "B", "N", "B", "B", "N", "B", "N", "N", "B", "N", "B", "N", "B", "B", "B", "N", "N", "N", "N", "N", "N", "B", "B", "B", "B", "N", "B", "B", "B", "B", "N", "B", "N", "N", "N", "N", "B", "B", "B", "N", "N", "B", "B", "N", "B", "N", "N", "N", "B", "N", "N", "N", "N", "N", "N", "B", "B", "B", "B", "B", "B", "N", "N", "N", "N", "N", "N", "B", "B", "B", "B", "B", "B", "N", "N", "N", "N", "N", "N", "B", "B", "B", "B", "B", "B", "N", "N", "N", "N", "N", "N", "B", "B", "B", "B", "B", "B", "N", "N", "N", "N", "N", "N", "B", "B", "B", "B", "B", "B", "N", "N", "N", "N", "N", "N", "B", "B", "B", "B", "B", "B", "N", "N", "N", "N", "B", "B", "B", "B", "B", "N", "N", "B", "B", "B", "B", "N", "B", "N", "N", "N", "B", "N", "N", "B", "N", "B", "B", "N", "B", "B", "B", "N", "N", "N", "B", "N", "B", "B", "B", "B", "B", "N", "N", "N", "N", "N", "N", "B", "Zr", "Zr", "C", "Zr", "C", "Zr", "Zr", "N", "C", "Zr", "C", "C", "C", "Zr", "C", "Zr", "Zr", "Zr", "Zr", "Zr", "Zr", "Zr", "Zr", "C", "C", "C", "C", "C", "Zr", "Zr", "Zr", "Zr", "Zr", "C", "C", "C", "C", "C"], "cartesian_positions_angstrom": [[-2.542, 5.55, -14.186], [-7.158, 7.003, -14.179], [-5.609, 4.131, -14.166], [-4.853, 6.305, -14.077], [-0.263, 4.832, -14.057], [-3.31, 3.391, -14.037], [-4.085, 1.222, -14.102], [-1.036, 2.642, -14.088], [-6.365, 1.927, -14.02], [-1.797, 0.47, -13.97], [-5.657, 4.211, -11.868], [-0.119, 4.724, -11.822], [-1.077, 2.542, -11.809], [-4.863, 6.297, -11.816], [-6.292, 2.109, -11.746], [-3.42, 3.41, -11.76], [-1.891, 0.455, -11.703], [-3.992, 1.239, -11.503], [-1.231, 2.614, -10.276], [-0.025, 5.991, -9.888], [-3.831, 1.822, -9.702], [-2.572, 2.784, -9.637], [-2.539, 6.249, -9.631], [-7.607, 2.794, -9.592], [-5.124, 6.252, -9.562], [-5.118, 2.613, -9.543], [-3.82, 5.54, -9.382], [-6.403, 5.511, -9.418], [-1.285, 5.512, -9.4], [-6.41, 1.966, -9.304], [-3.812, 0.871, -8.38], [-2.558, 3.583, -8.322], [-5.102, 3.594, -8.319], [-3.834, 4.487, -8.308], [-5.098, -0.01, -8.315], [-1.277, 4.488, -8.299], [-6.377, 4.503, -8.301], [-2.521, 0.016, -8.292], [-6.409, 0.865, -8.29], [-7.652, 3.621, -8.283], [-1.271, 0.817, -8.241], [-0.04, 0.123, -8.111], [-3.82, 1.794, -7.047], [-1.283, 1.785, -7.041], [-2.556, 2.693, -7.048], [-5.104, 2.697, -7.026], [-7.66, 2.703, -7.024], [-2.563, 6.308, -7.02], [-7.656, 6.297, -7.022], [-5.106, 6.323, -7.022], [-3.829, 5.421, -6.985], [-6.37, 5.417, -6.988], [-1.291, 5.409, -6.99], [-6.382, 1.825, -6.957], [-3.832, 0.901, -5.764], [-2.558, 3.593, -5.749], [-2.556, 0.002, -5.74], [-5.101, 3.608, -5.737], [-5.101, 0.002, -5.742], [-3.831, 4.506, -5.744], [-7.663, 3.611, -5.737], [-6.379, 4.51, -5.739], [-6.383, 0.902, -5.732], [-1.283, 4.503, -5.737], [-1.272, 0.895, -5.732], [0.005, 0.0, -5.712], [-3.834, 1.801, -4.474], [-3.827, 5.418, -4.464], [-5.109, 2.702, -4.47], [-5.104, 6.318, -4.476], [-1.28, 1.799, -4.463], [-6.377, 5.416, -4.461], [-2.558, 2.695, -4.473], [-1.278, 5.417, -4.461], [-0.005, 2.702, -4.47], [-7.66, 6.309, -4.466], [-2.553, 6.317, -4.471], [-6.387, 1.811, -4.458], [-1.278, 4.517, -3.194], [-1.278, 0.903, -3.194], [-6.387, 4.517, -3.194], [-6.387, 0.903, -3.194], [-3.832, 4.517, -3.194], [-3.832, 0.903, -3.194], [0.0, 0.0, -3.194], [0.0, 3.613, -3.194], [-5.11, 0.0, -3.194], [-5.11, 3.613, -3.194], [-2.555, 0.0, -3.194], [-2.555, 3.613, -3.194], [0.0, 6.323, -1.916], [0.0, 2.71, -1.916], [-5.11, 6.323, -1.916], [-5.11, 2.71, -1.916], [-2.555, 6.323, -1.916], [-2.555, 2.71, -1.916], [-6.387, 1.807, -1.916], [-6.387, 5.42, -1.916], [-3.832, 1.807, -1.916], [-3.832, 5.42, -1.916], [-1.278, 1.807, -1.916], [-1.278, 5.42, -1.916], [-6.387, 0.903, -0.639], [-6.387, 4.517, -0.639], [-3.832, 0.903, -0.639], [-3.832, 4.517, -0.639], [-1.278, 0.903, -0.639], [-1.278, 4.517, -0.639], [-5.11, 3.613, -0.639], [-5.11, 7.227, -0.639], [-2.555, 3.613, -0.639], [-2.555, 7.227, -0.639], [0.0, 3.613, -0.639], [0.0, 7.227, -0.639], [-5.11, 2.71, 0.639], [-5.11, 6.323, 0.639], [-2.555, 2.71, 0.639], [-2.555, 6.323, 0.639], [-7.665, 2.71, 0.639], [-7.665, 6.323, 0.639], [-3.832, 5.42, 0.639], [-3.832, 1.807, 0.639], [-1.278, 5.42, 0.639], [-1.278, 1.807, 0.639], [-6.387, 5.42, 0.639], [-6.387, 1.807, 0.639], [-3.832, 4.517, 1.916], [-3.832, 0.903, 1.916], [-1.278, 4.517, 1.916], [-1.278, 0.903, 1.916], [-6.387, 4.517, 1.916], [-6.387, 0.903, 1.916], [-2.555, 0.0, 1.916], [-2.555, 3.613, 1.916], [0.0, 0.0, 1.916], [0.0, 3.613, 1.916], [-5.11, 0.0, 1.916], [-5.11, 3.613, 1.916], [-2.555, 6.323, 3.194], [-2.555, 2.71, 3.194], [0.0, 6.323, 3.194], [0.0, 2.71, 3.194], [-5.11, 6.323, 3.194], [-5.11, 2.71, 3.194], [-1.278, 1.807, 3.194], [-1.278, 5.42, 3.194], [-6.387, 1.807, 3.194], [-6.387, 5.42, 3.194], [-3.832, 1.807, 3.194], [-3.832, 5.42, 3.194], [-1.278, 4.505, 4.464], [-1.285, 0.886, 4.47], [-6.392, 0.892, 4.467], [-3.842, 0.889, 4.472], [-5.116, -0.005, 4.461], [-5.109, 3.617, 4.466], [-2.56, -0.013, 4.47], [-2.551, 3.61, 4.463], [-0.002, 3.614, 4.46], [-6.388, 4.513, 4.474], [-3.831, 4.507, 4.478], [-0.007, -0.009, 4.465], [-6.384, 1.812, 5.704], [-6.392, 5.429, 5.714], [-1.284, 1.807, 5.709], [-2.568, 2.686, 5.735], [-3.841, 1.817, 5.711], [-2.561, 6.3, 5.753], [-7.659, 2.691, 5.746], [-5.11, 6.319, 5.75], [-3.833, 5.416, 5.734], [-5.117, 2.724, 5.753], [-0.003, 6.312, 5.751], [-1.28, 5.376, 5.787], [-1.272, 4.435, 6.987], [-0.047, 3.659, 6.99], [-7.668, 0.006, 7.009], [-6.388, 0.887, 7.015], [-2.513, 3.64, 7.002], [-5.108, 0.009, 7.022], [-2.558, -0.014, 7.018], [-3.834, 0.884, 7.019], [-1.29, 0.879, 7.03], [-6.414, 4.496, 7.06], [-5.112, 3.624, 7.045], [-3.818, 4.491, 7.079], [-6.393, 5.605, 8.062], [-6.41, 1.927, 8.075], [-1.292, 1.923, 8.109], [-3.812, 5.53, 8.175], [-3.822, 1.921, 8.117], [-5.093, 6.257, 8.266], [-5.13, 2.619, 8.298], [-2.549, 2.66, 8.33], [-2.583, 6.382, 8.344], [-7.599, 6.429, 8.347], [-0.015, 2.546, 8.407], [-1.243, 6.156, 8.99], [-2.013, 3.95, 10.459], [-3.54, 6.852, 10.485], [-4.12, 4.706, 10.488], [-0.165, 0.99, 10.542], [-1.155, 6.045, 10.525], [-4.956, 2.548, 10.589], [-6.361, 5.572, 10.586], [-5.728, 0.416, 10.688], [-1.87, 3.953, 12.742], [-1.135, 6.135, 12.828], [-0.34, 1.083, 12.771], [-6.466, 5.421, 12.781], [-3.403, 6.885, 12.789], [-4.156, 4.699, 12.879], [-4.935, 2.545, 12.841], [-7.254, 3.26, 12.925], [-2.625, 1.806, 12.93], [-5.688, 0.395, 12.933], [-3.398, 6.863, 15.21], [-1.871, 3.989, 15.206], [-0.339, 1.075, 15.208], [-6.473, 5.43, 15.209], [-4.934, 2.542, 15.223], [-7.239, 3.254, 15.181], [-5.705, 0.368, 15.222], [-4.159, 4.701, 15.199], [-2.63, 1.808, 15.194], [-1.106, 6.143, 15.191], [-4.164, 4.692, 17.55], [-2.637, 1.82, 17.554], [-1.104, 6.132, 17.546], [-7.236, 3.26, 17.55], [-5.699, 0.373, 17.551], [-0.343, 1.089, 17.581], [-6.471, 5.419, 17.542], [-4.926, 2.535, 17.594], [-3.397, 6.868, 17.572], [-1.868, 3.968, 17.557]]}, "structure_relaxed_in_r2scan": {"lattice_angstrom": [[0.0, 7.227, 0.0], [-7.665, 0.0, 0.0], [-0.756, 1.338, 33.867]], "species": ["Zr", "Zr", "Zr", "C", "C", "C", "Zr", "Zr", "C", "C", "C", "Zr", "C", "Zr", "Zr", "Zr", "Zr", "C", "B", "N", "B", "N", "N", "N", "N", "N", "B", "B", "B", "B", "N", "B", "B", "N", "B", "N", "N", "B", "N", "B", "N", "B", "B", "B", "N", "N", "N", "N", "N", "N", "B", "B", "B", "B", "N", "B", "B", "B", "B", "N", "B", "N", "N", "N", "N", "B", "B", "B", "N", "N", "B", "B", "N", "B", "N", "N", "N", "B", "N", "N", "N", "N", "N", "N", "B", "B", "B", "B", "B", "B", "N", "N", "N", "N", "N", "N", "B", "B", "B", "B", "B", "B", "N", "N", "N", "N", "N", "N", "B", "B", "B", "B", "B", "B", "N", "N", "N", "N", "N", "N", "B", "B", "B", "B", "B", "B", "N", "N", "N", "N", "N", "N", "B", "B", "B", "B", "B", "B", "N", "N", "N", "N", "N", "N", "B", "B", "B", "B", "B", "B", "N", "N", "N", "N", "B", "B", "B", "B", "B", "N", "N", "B", "B", "B", "B", "N", "B", "N", "N", "N", "B", "N", "N", "B", "N", "B", "B", "N", "B", "B", "B", "N", "N", "N", "B", "N", "B", "B", "B", "B", "B", "N", "N", "N", "N", "N", "N", "B", "Zr", "Zr", "C", "Zr", "C", "Zr", "Zr", "N", "C", "Zr", "C", "C", "C", "Zr", "C", "Zr", "Zr", "Zr", "Zr", "Zr", "Zr", "Zr", "Zr", "C", "C", "C", "C", "C", "Zr", "Zr", "Zr", "Zr", "Zr", "C", "C", "C", "C", "C"], "cartesian_positions_angstrom": [[-2.482, 5.528, -14.132], [-7.086, 6.98, -14.131], [-5.538, 4.114, -14.105], [-4.778, 6.274, -14.037], [-0.201, 4.816, -13.969], [-3.246, 3.38, -13.999], [-4.012, 1.193, -14.062], [-0.975, 2.625, -14.023], [-6.299, 1.908, -13.987], [-1.738, 0.444, -13.921], [-5.61, 4.144, -11.811], [-0.025, 4.719, -11.719], [-1.016, 2.502, -11.763], [-4.81, 6.276, -11.752], [-6.21, 2.035, -11.79], [-3.334, 3.425, -11.721], [-1.843, 0.411, -11.641], [-3.942, 1.249, -11.464], [-1.218, 2.624, -10.238], [-0.038, 6.203, -9.678], [-3.829, 1.855, -9.69], [-2.563, 2.816, -9.626], [-2.563, 6.271, -9.618], [-7.591, 2.853, -9.578], [-5.132, 6.282, -9.535], [-5.118, 2.658, -9.535], [-3.837, 5.524, -9.428], [-6.399, 5.546, -9.408], [-1.312, 5.547, -9.384], [-6.391, 2.045, -9.274], [-3.813, 0.898, -8.375], [-2.559, 3.606, -8.323], [-5.102, 3.63, -8.318], [-3.834, 4.512, -8.302], [-5.095, 0.032, -8.331], [-1.29, 4.518, -8.288], [-6.382, 4.531, -8.288], [-2.526, 0.042, -8.314], [-6.415, 0.9, -8.331], [-7.666, 3.656, -8.274], [-1.277, 0.837, -8.27], [-0.053, 0.046, -8.291], [-3.823, 1.808, -7.06], [-1.282, 1.785, -7.08], [-2.558, 2.705, -7.04], [-5.105, 2.714, -7.022], [-7.661, 2.715, -7.02], [-2.563, 6.318, -7.01], [-7.654, 6.315, -7.015], [-5.105, 6.34, -7.022], [-3.828, 5.431, -7.002], [-6.378, 5.436, -6.999], [-1.284, 5.433, -6.991], [-6.388, 1.829, -6.99], [-3.832, 0.904, -5.766], [-2.556, 3.603, -5.751], [-2.55, 0.007, -5.745], [-5.102, 3.612, -5.743], [-5.104, 0.005, -5.751], [-3.832, 4.517, -5.741], [-7.669, 3.611, -5.743], [-6.382, 4.513, -5.744], [-6.387, 0.906, -5.751], [-1.28, 4.515, -5.739], [-1.277, 0.911, -5.746], [-0.009, 0.009, -5.745], [-3.831, 1.804, -4.48], [-3.837, 5.424, -4.464], [-5.108, 2.71, -4.468], [-5.116, 6.327, -4.469], [-1.272, 1.806, -4.474], [-6.391, 5.419, -4.469], [-2.555, 2.704, -4.47], [-1.281, 5.424, -4.465], [0.01, 2.711, -4.468], [-7.665, 6.325, -4.471], [-2.561, 6.322, -4.467], [-6.382, 1.805, -4.468], [-1.278, 4.517, -3.194], [-1.278, 0.903, -3.194], [-6.387, 4.517, -3.194], [-6.387, 0.903, -3.194], [-3.832, 4.517, -3.194], [-3.832, 0.903, -3.194], [0.0, 0.0, -3.194], [0.0, 3.613, -3.194], [-5.11, 0.0, -3.194], [-5.11, 3.613, -3.194], [-2.555, 0.0, -3.194], [-2.555, 3.613, -3.194], [0.0, 6.323, -1.916], [0.0, 2.71, -1.916], [-5.11, 6.323, -1.916], [-5.11, 2.71, -1.916], [-2.555, 6.323, -1.916], [-2.555, 2.71, -1.916], [-6.387, 1.807, -1.916], [-6.387, 5.42, -1.916], [-3.832, 1.807, -1.916], [-3.832, 5.42, -1.916], [-1.278, 1.807, -1.916], [-1.278, 5.42, -1.916], [-6.387, 0.903, -0.639], [-6.387, 4.517, -0.639], [-3.832, 0.903, -0.639], [-3.832, 4.517, -0.639], [-1.278, 0.903, -0.639], [-1.278, 4.517, -0.639], [-5.11, 3.613, -0.639], [-5.11, 7.227, -0.639], [-2.555, 3.613, -0.639], [-2.555, 7.227, -0.639], [0.0, 3.613, -0.639], [0.0, 7.227, -0.639], [-5.11, 2.71, 0.639], [-5.11, 6.323, 0.639], [-2.555, 2.71, 0.639], [-2.555, 6.323, 0.639], [-7.665, 2.71, 0.639], [-7.665, 6.323, 0.639], [-3.832, 5.42, 0.639], [-3.832, 1.807, 0.639], [-1.278, 5.42, 0.639], [-1.278, 1.807, 0.639], [-6.387, 5.42, 0.639], [-6.387, 1.807, 0.639], [-3.832, 4.517, 1.916], [-3.832, 0.903, 1.916], [-1.278, 4.517, 1.916], [-1.278, 0.903, 1.916], [-6.387, 4.517, 1.916], [-6.387, 0.903, 1.916], [-2.555, 0.0, 1.916], [-2.555, 3.613, 1.916], [0.0, 0.0, 1.916], [0.0, 3.613, 1.916], [-5.11, 0.0, 1.916], [-5.11, 3.613, 1.916], [-2.555, 6.323, 3.194], [-2.555, 2.71, 3.194], [0.0, 6.323, 3.194], [0.0, 2.71, 3.194], [-5.11, 6.323, 3.194], [-5.11, 2.71, 3.194], [-1.278, 1.807, 3.194], [-1.278, 5.42, 3.194], [-6.387, 1.807, 3.194], [-6.387, 5.42, 3.194], [-3.832, 1.807, 3.194], [-3.832, 5.42, 3.194], [-1.278, 4.519, 4.465], [-1.273, 0.898, 4.469], [-6.377, 0.909, 4.468], [-3.83, 0.9, 4.468], [-5.102, 0.0, 4.463], [-5.1, 3.622, 4.47], [-2.551, -0.011, 4.481], [-2.552, 3.616, 4.473], [-0.007, 3.62, 4.468], [-6.384, 4.52, 4.475], [-3.829, 4.523, 4.486], [0.004, -0.0, 4.465], [-6.371, 1.827, 5.722], [-6.393, 5.442, 5.716], [-1.284, 1.821, 5.721], [-2.566, 2.705, 5.744], [-3.825, 1.812, 5.727], [-2.55, 6.311, 5.768], [-7.65, 2.702, 5.744], [-5.111, 6.326, 5.741], [-3.824, 5.428, 5.774], [-5.098, 2.731, 5.745], [0.003, 6.33, 5.744], [-1.275, 5.39, 5.8], [-1.278, 4.45, 6.999], [-0.057, 3.655, 7.023], [-7.664, 0.04, 6.999], [-6.381, 0.915, 6.998], [-2.529, 3.653, 7.046], [-5.1, 0.012, 7.038], [-2.548, -0.012, 7.05], [-3.828, 0.888, 7.024], [-1.284, 0.9, 7.015], [-6.416, 4.509, 7.064], [-5.102, 3.634, 7.059], [-3.826, 4.506, 7.09], [-6.384, 5.666, 8.005], [-6.41, 1.942, 8.102], [-1.305, 1.916, 8.136], [-3.824, 5.46, 8.368], [-3.823, 1.914, 8.127], [-5.105, 6.271, 8.261], [-5.127, 2.634, 8.281], [-2.559, 2.662, 8.327], [-2.564, 6.408, 8.348], [-7.582, 6.48, 8.31], [-0.034, 2.589, 8.399], [-1.214, 6.19, 8.952], [-1.844, 3.923, 10.352], [-3.348, 6.929, 10.462], [-3.952, 4.775, 10.224], [0.024, 0.981, 10.426], [-0.992, 6.012, 10.471], [-4.826, 2.545, 10.508], [-6.184, 5.537, 10.564], [-5.557, 0.388, 10.624], [-1.73, 3.95, 12.642], [-0.97, 6.135, 12.745], [-0.187, 1.094, 12.672], [-6.294, 5.419, 12.719], [-3.236, 6.883, 12.725], [-3.99, 4.69, 12.793], [-4.773, 2.549, 12.77], [-7.075, 3.256, 12.854], [-2.464, 1.808, 12.858], [-5.524, 0.396, 12.849], [-3.237, 6.861, 15.14], [-1.708, 3.986, 15.133], [-0.179, 1.075, 15.137], [-6.31, 5.436, 15.136], [-4.768, 2.538, 15.143], [-7.084, 3.259, 15.092], [-5.543, 0.365, 15.129], [-3.995, 4.707, 15.099], [-2.468, 1.806, 15.102], [-0.94, 6.142, 15.107], [-4.0, 4.69, 17.456], [-2.477, 1.821, 17.463], [-0.944, 6.133, 17.46], [-7.071, 3.266, 17.456], [-5.541, 0.376, 17.462], [-0.183, 1.093, 17.502], [-6.32, 5.421, 17.472], [-4.764, 2.542, 17.504], [-3.236, 6.868, 17.495], [-1.714, 3.974, 17.48]]}}], "notes_on_the_results": {"notes": ["the search could add or remove atoms at the chemical potentials given, as if from a reservoir, and the interface energy includes what that gained; had the two crystals been their only source, with pure elements left over, the same cells would give 4.67 J/m², or less if those elements reacted in turn"]}, "run_times": ["structure search with the learned potential PET-MAD, 2 runs (126 to 236 atoms): 621 to 949 s each on 16 vCPUs (AMD EPYC).", "r²SCAN relaxation in our DFT code (236 atoms): 958 s on 16 vCPUs (Intel Xeon).", "r²SCAN single point in our DFT code (236 atoms): 663 s on 16 vCPUs (AMD EPYC)."]}